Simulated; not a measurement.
{"formula": "CaLaSi4", "space_group": "I-4m2", "property": "Bader charges", "method": {"name": "r²SCAN, with Bader's analysis of the density", "program": "our DFT code", "known_error": "In our tests on over 100 crystals, our DFT code's and VASP's mean charges of an element differed by 0.01 e in the median, and by about 0.3 e at most, in perchlorates, where our DFT code's match a calculation with all the electrons."}, "notes": ["A Bader charge is not an oxidation state: in a salt it's usually smaller, and in an alloy it also counts how the atoms share the space.", "Our own script averages the atoms' charges, and gives any maximum of the density on a bond between two like atoms of a non-metal or metalloid to those atoms.", "Electrons between the atoms, as in an electride, count as an atom's unless the density has a maximum there."], "values": {"mean_charges_e": {"Ca": 1.39, "La": 1.42, "Si": -0.7}, "mean_basin_volumes_Å3": {"Ca": 14.2, "La": 22.4, "Si": 22.9}}, "structure": {"cell": {"a": 4.37, "c": 13.42}, "sites": [["Ca", "2a", 0, 0, 0], ["La", "2c", 0, 0.5, 0.25], ["Si", "4e", 0, 0, 0.4142], ["Si", "4f", 0, 0.5, 0.6641]], "relaxed_in": "r²SCAN", "starting_structure": "a calculated one from the Materials Project"}, "ground_state": {"method": "r²SCAN", "program": "our DFT code", "energy_above_hull_meV_per_atom": 0, "magnetic_order": "none"}, "run_times": {"this_property": ["Our DFT code, r²SCAN single point with Bader charges (6 atoms, 800 k-points): 17 s on 4 vCPUs (AMD EPYC)."]}}